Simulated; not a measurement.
{"formula": "Mg8Pt2Ge", "space_group": "C2/m", "property": "Bader charges", "method": {"name": "r²SCAN, with Bader's analysis of the density", "program": "our DFT code", "known_error": "In our tests on over 100 crystals, our DFT code's and VASP's mean charges of an element differed by 0.01 e in the median, and by about 0.3 e at most, in perchlorates, where our DFT code's match a calculation with all the electrons."}, "notes": ["Sites are numbered by element in the order of the structure's list, and are given only where an element's atoms differ by 0.05 e or more.", "A Bader charge is not an oxidation state: in a salt it's usually smaller, and in an alloy it also counts how the atoms share the space.", "Our own script averages the atoms' charges, and gives any maximum of the density on a bond between two like atoms of a non-metal or metalloid to those atoms.", "Electrons between the atoms, as in an electride, count as an atom's unless the density has a maximum there.", "The values leave out spin–orbit coupling."], "structure": {"cell": {"a": 15.86, "b": 4.429, "c": 6.488, "beta": 112.28}, "sites": [["Mg", "4i", 0.1039, 0, 0.449], ["Mg", "4i", 0.1723, 0, 0.9455], ["Mg", "4i", 0.2977, 0, 0.7025], ["Mg", "4i", 0.4753, 0, 0.2365], ["Pt", "4i", 0.3241, 0, 0.3209], ["Ge", "2a", 0, 0, 0]], "relaxed_in": "r²SCAN", "starting_structure": "a calculated one from the Alexandria database"}, "values": {"mean_charges_e": {"Mg": 1.48, "Pt": -4.39, "Ge": -3.06}, "charges_of_unlike_sites_e": {"Mg1": 1.45, "Mg2": 1.51, "Mg3": 1.48, "Mg4": 1.48}, "mean_basin_volumes_Å3": {"Mg": 7.4, "Pt": 52.5, "Ge": 46.9}}, "ground_state": {"method": "r²SCAN", "program": "our DFT code", "energy_above_hull_meV_per_atom": 53, "magnetic_order": "none"}, "run_times": {"this_property": ["Our DFT code, r²SCAN single point with Bader charges (11 atoms, 450 k-points): 17 s on 16 vCPUs (AMD EPYC)."]}}